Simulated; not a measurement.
{"formula": "Li2PaPuO6", "space_group": "R-3", "property": "effective masses", "method": {"name": "r²SCAN without spin–orbit coupling or phonons, as the bare bands' conductivity masses, averaged over each edge's carriers at 300 K", "program": "The DFT code and BoltzTraP2 26.3.1"}, "notes": ["A carrier's mass is the harmonic mean over directions.", "The distance to the next band is the least at one k-point, among the states within 0.1 eV of the edge.", "A density-of-states mass is that of one band with both spins which would hold as many carriers.", "The moments are held in their order, which a real crystal may have lost at 300 K. Another order, even of nearly the same energy, can halve or double a heavy mass.", "Values are capped at 50 mₑ. A heavier mass is only rough, and the interpolation's noise can make it far too light.", "In reality an actinide's 5f bands are much changed by spin–orbit coupling and by correlation, which are left out, so the figures for any edge that is made of them are only a rough guide.", "Coordinates of k are in the reciprocal axes of the conventional cell.", "The remaining notes are on the crystal's structure and ground state.", "Few compounds of Pa have been made, so a missing competing phase is likelier than usual.", "A partly filled 5f shell has several states in r²SCAN, and a calculation can end in one that is up to 0.1 eV per atom above the lowest, with another gap and another ranking of the magnetic orders.", "r²SCAN puts the filled 5f levels of plutonium too high and the empty ones too low, so the real gap may be much wider than r²SCAN's, as it was by 1.5 to 2 eV in our tests of three dioxides.", "r²SCAN can choose the wrong magnetic order, or give one to a crystal that really has none."], "caution": "Some of these results are doubtful; see the notes after them.", "structure": {"cell": {"a": 5.393, "c": 15.272}, "sites": [["Li", "6c", 0, 0, 0.2191], ["Pa", "3a", 0, 0, 0], ["Pu", "3b", 0, 0, 0.5], ["O", "18f", 0.0055, 0.3566, 0.7545]], "relaxed_in": "r²SCAN", "starting_structure": "a calculated one from the Alexandria database"}, "values": {"electron_mass_mₑ": "over 50", "electron_masses_by_direction_mₑ": {"in the ab plane": "over 50", "along c": "over 50"}, "electron_density_of_states_mass_mₑ": 38, "effective_density_of_conduction_states_at_300_K_per_cm3": 5.9e+21, "conduction_bottom_at": "zone-boundary point k = (0.5, 0, 0.5)", "distance_to_the_next_conduction_band_of_its_spin_eV": 0.46, "distance_to_the_conduction_bottom_of_the_other_spin_eV": 0.36, "hole_mass_mₑ": 5.3, "hole_masses_by_direction_mₑ": {"in the ab plane": 6.1, "along c": 4.1}, "hole_density_of_states_mass_mₑ": 5.2, "effective_density_of_valence_states_at_300_K_per_cm3": 3e+20, "valence_top_at": "Γ", "distance_to_the_next_valence_band_of_its_spin_eV": 0.0, "distance_to_the_valence_top_of_the_other_spin_eV": 0.76}, "ground_state": {"method": "r²SCAN", "program": "dft", "energy_above_hull_meV_per_atom": 63, "magnetic_order": "ferromagnetic"}, "notes_on_the_results": {"notes": ["Electrons, whose edge lies at the zone-boundary point k = (0.5, 0, 0.5): 520 mₑ in the ab plane and 9100 along c, with a harmonic mean of 760. Their density-of-states mass, that of one band with both spins which would hold as many carriers as all their valleys do, is 38.2 mₑ. At the edge's own wavevector, the next band of its spin lies 0.47 eV higher. Among the states within 0.1 eV of the edge, that vertical distance falls to about 0.46 eV. The other spin's edge lies about 0.36 eV higher.", "The gap of these bands, 1.29 eV, is well under HSE06's, 2.89, so their edges may be other states than the real ones, or have other shapes.", "The remaining notes are on the crystal's structure and ground state.", "The ground state's moments on plutonium are the spins alone, without the orbital moments that spin–orbit coupling brings. The real moments on plutonium, and their order, may be quite different, or they may vanish."], "on_the_method": {"known_error": "We have no test on magnets or on bands as narrow as its electrons' and holes', whose masses depend strongly on the functional, and whose real carriers often hop as small polarons."}}, "run_times": {"this_property": ["r²SCAN single point with band energies, 6 runs (10 atoms, 7×7×7 k-mesh, spin-polarised): from 80 s (bands at 1 k-point) to 5.1 min (bands at 320 k-points) on 16 vCPUs, summing to 13 min.", "BoltzTraP2, band interpolation and Boltzmann transport (10 atoms, 7 bands, 725 irreducible k-points): 18 s on 4 vCPUs (AMD EPYC).", "Together these used 3.4 vCPU-hours."]}}